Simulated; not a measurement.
{"formula": "Mo3Fe2N", "space_group": "P4_132", "property": "plasma frequency and Fermi velocity", "method": {"name": "r²SCAN", "program": "The DFT code and BoltzTraP2 26.3.1", "known_error": "In our tests on 28 metals, its plasma frequencies missed the measured ones by 13% in the median and were mostly too high, most of all in the magnets Fe and FeSn, at 1.7 and 2.6 times the measured."}, "notes": ["BoltzTraP2 interpolated the bands from 204 irreducible k-points. The sums over the Fermi surface are at 300 K, without spin–orbit coupling. The plasma frequency is Drude's, unscreened. All electrons are taken to have one mean free path λ, which isn't calculated. Correlations that make electrons heavier are left out.", "These are the figures of the magnetic order that is given, and can change much with that order.", "The remaining notes are on the crystal's structure and ground state.", "r²SCAN can give a metal moments that are too large, or that the real one lacks, and can choose the wrong order.", "r²SCAN puts the magnetic metals Cr, Fe and Co too low in energy beside many of their compounds, so this crystal's energy above the hull may be too high."], "values": {"plasma_frequency_eV": 1.64, "rms_fermi_velocity_1e5_m_per_s": 1.38, "resistivity_times_mean_free_path_1e-16_ohm_m2": 29.2, "spin_polarisation_of_current_percent": -2}, "structure": {"cell": {"a": 6.699}, "sites": [["Mo", "12d", 0.125, 0.2031, 0.4531], ["Fe", "8c", 0.0694, 0.0694, 0.0694], ["N", "4a", 0.375, 0.375, 0.375]], "relaxed_in": "r²SCAN", "starting_structure": "a calculated one from the Alexandria database"}, "ground_state": {"method": "r²SCAN", "program": "dft", "energy_above_hull_meV_per_atom": 53, "magnetic_order": "ferromagnetic"}, "notes_on_the_results": {"notes": ["The mean plasma frequency is 1.15 eV for the majority spin and 1.17 eV for the minority spin, which add in squares. In these sums the two spins have 0.17 and 0.51 states per eV and atom, with root-mean-square velocities of 1.95 and 1.13 × 10⁵ m/s. With one relaxation time, the current's spin polarisation is 2%, in favour of the minority spin."]}, "run_times": {"this_property": ["r²SCAN single point with band energies, 10 runs (24 atoms, 500 k-points, spin-polarised): from 45 s (bands at 19 k-points) to 4.1 min (bands at 160 k-points) on 16 vCPUs (Intel Xeon), summing to 27 min.", "BoltzTraP2, band interpolation and Boltzmann transport, 4 runs (24 atoms, 24 bands): from 4 s (85 irreducible k-points) to 5 s (204 irreducible k-points) on 4 vCPUs (AMD EPYC), summing to 19 s.", "Together these used 7.3 vCPU-hours."]}}